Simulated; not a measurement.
{"formula": "TiCu8Zn2", "space_group": "C2/m", "property": "orbital make-up of the electronic states", "method": {"name": "r²SCAN, with Löwdin's projections of the states", "program": "our DFT code", "known_error": "In our tests on 61 crystals, our DFT code and VASP agreed within 0.05 eV on a centre and 1 point on a share nine times in ten, but another choice of orbitals often changes a share by 10 to 60% of itself, and typically moves a centre by 0.1 eV, or by 0.3 for an early metal's d and 0.7 for a metal's p."}, "notes": ["Our DFT code projects the states on free atoms' orbitals, made orthogonal by Löwdin's method, and our own script averages over energy, so counts and shares are approximate.", "A shell's centre is the mean energy of the middle 80% of its filled states, over all its element's atoms, and its marks are the means around their 10% and 90% points. Its count includes its share of the bonds, so a formally empty shell has one too.", "In our tests against measurement (in arXiv:1505.05245 and arXiv:2007.11150), r²SCAN put the d states of Zn and Cd 1.6 to 3.2 eV too high.", "Energies are from the Fermi level, and states are counted down to −12 eV, or −17 for Ti 3d and Zn 3d. A shell may have gaps between its marks, so its centre is a mean and needn't be a level. Weight in a distant band can pull a mark far out, and the centre too.", "Densities of states are of both spins, and are converged to about 5%, except beside narrow peaks and in dips. Those at the Fermi level are averaged over about 0.1 eV, so beside a steep edge they take in its tail."], "caution": "Some of these results are doubtful; see the notes after them.", "structure": {"cell": {"a": 13.06, "b": 3.652, "c": 5.877, "beta": 106.19}, "sites": [["Ti", "2a", 0, 0, 0], ["Cu", "4i", 0.0914, 0, 0.4609], ["Cu", "4i", 0.1823, 0, 0.9101], ["Cu", "4i", 0.3629, 0, 0.8099], ["Cu", "4i", 0.4544, 0, 0.2748], ["Zn", "4i", 0.2723, 0, 0.3534]], "relaxed_in": "r²SCAN", "starting_structure": "a calculated one from the Alexandria database"}, "values": {"filled_shells": {"Ti 3d": {"electrons_per_atom": 3.1, "centre_eV": -2.35, "lower_mark_eV": -5.0, "upper_mark_eV": -0.2}, "Cu 3d": {"electrons_per_atom": 9.8, "centre_eV": -3.41, "lower_mark_eV": -4.7, "upper_mark_eV": -2.3}, "Zn 3d": {"electrons_per_atom": 10.0, "centre_eV": -7.79, "lower_mark_eV": -8.1, "upper_mark_eV": -7.1}}, "states_at_the_fermi_level_per_eV_per_atom": 0.38, "mean_states_per_eV_per_atom_in_ranges_from_the_fermi_level": {"−1.5 to 0 eV": 0.37, "−0.3 to 0 eV": 0.39, "0 to 0.3 eV": 0.3, "0 to 1.5 eV": 0.49}, "shares_at_the_fermi_level_percent": {"Ti 3d": 36, "Cu 3d": 18, "the rest": 46}, "states_at_the_fermi_level_per_eV_per_atom_of_its_element": {"Ti 3d": 1.49, "Cu 3d": 0.095, "Zn 3d": 0.007}}, "ground_state": {"method": "r²SCAN", "program": "our DFT code", "energy_above_hull_meV_per_atom": 35, "magnetic_order": "none"}, "notes_on_the_results": {"notes": ["Within 1.5 eV of the Fermi level the density of states, per eV and atom and averaged over about 0.1 eV, is highest (0.71) at +0.75 eV. Within 1.5 eV of the Fermi level it is lowest (0.27) at −0.55 eV.", "The rest of the states lies in shells that aren't named, such as most elements' outer s, or in no orbital, as between the atoms. At the Fermi level it is so large that the named shells are a poor description. Most metals' empty p shells aren't projected on, so their neighbours' counts and shares take in part of that weight."]}, "run_times": {"this_property": ["Our DFT code, r²SCAN single point with density of states (11 atoms, 700 k-points, 4,332-point k-mesh for the density of states): 2.5 min on 16 vCPUs (Intel Xeon)."]}}